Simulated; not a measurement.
{"formula": "TiRuGe", "space_group": "Ima2", "property": "surface energy and work function", "of": {"face": "(1 1 0)", "terminations": ["Ru, with Ti at 0.14 Å beneath it as cut", "Ti, with RuGe at 0.89 Å beneath it as cut"]}, "method": {"name": "r²SCAN on a slab", "program": "dft", "known_error": "In our r²SCAN tests, work functions were 0.2 eV too low on average and up to 0.7 (37 faces of 16 crystals), and five elements' mean surface energies within 21% of measurement; compounds' are untested."}, "notes": ["The surface stress is rough: in our test on one face of a metal, it went from 0.8 to 1.9 N/m with the mesh and the thickness.", "The cut breaks 20.5 Ti–Ru (2.82 to 3.35 Å), 18.2 Ti–Ge (2.63 to 3.16 Å), 9.1 Ru–Ge (2.44 to 2.51 Å), 9.1 Ti–Ti (3.23 to 3.32 Å) and 4.5 Ru–Ru (2.87 to 2.91 Å) bonds per nm², for the two new faces together.", "The slab's two sides differ, so its energy and stress are their means, and any pair of numbers is in the order of the terminations.", "The slab is bare and stoichiometric. A learned potential (PET-OMat) chose its cut and starting positions, from which r²SCAN relaxed it, with its middle held. A reconstruction may have been missed, and no other thickness was tried."], "caution": "The crystal's structure or ground state is in some doubt; see the notes after the results.", "values": {"mean_surface_energy_J_per_m2": 2.08, "work_function_eV": [4.16, 3.8], "mean_tensile_surface_stress_averaged_over_directions_N_per_m": -0.9, "outer_atoms_move_out_from_slab_middle_A": [{"Ru": -0.54}, {"Ti": -0.62}]}, "structure": {"cell": {"a": 7.189, "b": 11.316, "c": 6.558}, "sites": [["Ti", "4b", 0.25, 0.0015, 0], ["Ti", "4b", 0.25, 0.2275, 0.3481], ["Ti", "4b", 0.25, 0.6942, 0.8838], ["Ru", "4a", 0, 0, 0.3311], ["Ru", "8c", 0.04, 0.6259, 0.208], ["Ge", "4b", 0.25, 0.0363, 0.5901], ["Ge", "8c", 0.0059, 0.6673, 0.5802]], "relaxed_in": "r²SCAN", "starting_structure": "a calculated one from the Materials Project", "slab": {"atoms": 36, "thickness_A": 12.1, "surface_cell": {"a": 6.56, "b": 7.46, "gamma": 63.9}}}, "ground_state": {"method": "r²SCAN", "program": "dft", "energy_above_hull_meV_per_atom": 7, "magnetic_order": "none"}, "notes_on_the_results": {"notes": ["Relaxing forms new Ti–Ru bonds of 2.54 Å in place of severed ones.", "Another cut of this face gives 2.15 J/m², as the mean of its two sides.", "Another cut of this face gives 2.09 J/m².", "The remaining notes are on the crystal's structure and ground state.", "Learned potentials relaxed some other structures of this formula and put them higher, and DFT didn't calculate them, so one may still be lower."]}, "run_times": {"this_property": ["The learned potential PET-OMat, first guess at the structure, which DFT may not use (18 atoms): 9 s on 4 vCPUs (AMD EPYC).", "The learned potential PET-OMat, screening and relaxations of candidate slabs, 3 runs (at most 112 atoms): from 1.8 min (1 face) to 6.0 min (13 faces) on 16 vCPUs (Intel Xeon), summing to 9.9 min.", "r²SCAN relaxation in a fixed cell (54 atoms, 25 k-points, cell with vacuum, 7 steps): 4.4 min on 16 vCPUs (AMD EPYC).", "r²SCAN relaxation in a fixed cell (36 atoms, 30 k-points, cell with vacuum, 6 steps): 6 s on one H100 GPU.", "r²SCAN single point (54 atoms, 64 k-points, cell with vacuum): 8 s on one H100 GPU.", "r²SCAN single point (18 atoms, 896 k-points): 66 s on 16 vCPUs (AMD EPYC).", "r²SCAN single point, 2 runs: 6.7 min (36 atoms, 72 k-points, cell with vacuum) and 10 min (18 atoms, 792 k-points) on 4 vCPUs (Intel Xeon).", "r²SCAN relaxation in a fixed cell, 4 runs (cell with vacuum): from 2.0 min (36 atoms, 30 k-points, 6 steps) to 7.7 min (72 atoms, 18 k-points, 8 steps) on 16 vCPUs (Intel Xeon), summing to 14 min.", "r²SCAN single point, 6 runs: from 65 s (36 atoms, 64 k-points, cell with vacuum) to 12 min (36 atoms, 495 k-points) on 16 vCPUs, summing to 21 min.", "Together these used 15 vCPU-hours and 14 s of an H100.", "These runs were for 6 cuts of its faces together."]}}